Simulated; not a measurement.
{"formula": "Zn(IO3)2", "space_group": "P2_1", "property": "electric field gradients and quadrupole couplings", "method": {"name": "r²SCAN", "program": "dft", "known_error": "In our tests on 74 crystals, 83 quadrupole couplings of various elements lay typically 10% from the measured ones, and within 25% four times in five, though small ones can be far off."}, "notes": ["The gradients are for atoms at rest. Vzz is the tensor's principal value of largest size. A coupling is the size of eQVzz/h, for the isotope's tabulated quadrupole moment Q (Stone, IAEA, INDC(NDS)-0833, 2021). A site's number counts its element's sites in the structure's order.", "Spin–orbit coupling is left out, which can move the gradients at and beside I. In our tests it moved some heavy elements' by next to nothing, and Bi's in Bi₂Se₃ by over half.", "The remaining notes are on the crystal's structure and ground state.", "The gap in r²SCAN is typically 20 to 30% too narrow, by our tests."], "values": {"sites": {"Zn": {"Vzz_1e21_V_per_m2": 1.92, "asymmetry": 0.75, "isotope": "67Zn", "quadrupole_coupling_size_MHz": 5.66, "highest_NQR_line_MHz": 1.56}, "I1": {"Vzz_1e21_V_per_m2": -53.7, "asymmetry": 0.09, "Vzz_axis": "at 59° to its shortest bond (to O)", "isotope": "127I", "quadrupole_coupling_size_MHz": 894, "highest_NQR_line_MHz": 268}, "I2": {"Vzz_1e21_V_per_m2": -53.6, "asymmetry": 0.1, "Vzz_axis": "at 58° to its shortest bond (to O)", "isotope": "127I", "quadrupole_coupling_size_MHz": 891, "highest_NQR_line_MHz": 267}, "O1": {"Vzz_1e21_V_per_m2": 13.5, "asymmetry": 0.31, "isotope": "17O", "quadrupole_coupling_size_MHz": 8.38, "highest_NQR_line_MHz": 2.47}, "O2": {"Vzz_1e21_V_per_m2": 14.3, "asymmetry": 0.41, "isotope": "17O", "quadrupole_coupling_size_MHz": 8.88, "highest_NQR_line_MHz": 2.58}, "O3": {"Vzz_1e21_V_per_m2": 14.1, "asymmetry": 0.33, "isotope": "17O", "quadrupole_coupling_size_MHz": 8.75, "highest_NQR_line_MHz": 2.57}, "O4": {"Vzz_1e21_V_per_m2": 14.4, "asymmetry": 0.27, "isotope": "17O", "quadrupole_coupling_size_MHz": 8.92, "highest_NQR_line_MHz": 2.64}, "O5": {"Vzz_1e21_V_per_m2": 15.0, "asymmetry": 0.28, "isotope": "17O", "quadrupole_coupling_size_MHz": 9.29, "highest_NQR_line_MHz": 2.74}, "O6": {"Vzz_1e21_V_per_m2": 14.2, "asymmetry": 0.26, "isotope": "17O", "quadrupole_coupling_size_MHz": 8.78, "highest_NQR_line_MHz": 2.6}}}, "structure": {"cell": {"a": 5.493, "b": 5.176, "c": 9.42, "beta": 90.47}, "sites": [["Zn", "2a", 0.2312, 0, 0.2449], ["I", "2a", 0.2629, 0.433, 0.5669], ["I", "2a", 0.2698, 0.9139, 0.8995], ["O", "2a", 0.0129, 0.769, 0.3751], ["O", "2a", 0.0929, 0.7167, 0.776], ["O", "2a", 0.1507, 0.7902, 0.066], ["O", "2a", 0.338, 0.2219, 0.419], ["O", "2a", 0.4465, 0.2318, 0.1036], ["O", "2a", 0.4704, 0.2828, 0.6948]], "relaxed_in": "r²SCAN", "starting_structure": "a calculated one from the Materials Project"}, "ground_state": {"method": "r²SCAN", "program": "dft", "energy_above_hull_meV_per_atom": 0, "magnetic_order": "none"}, "notes_on_the_results": {"notes": ["By Löwdin's projections, I1's p orbital along the axis of Vzz holds 1.14 electrons, and the two across it 0.84 each on average; I2's p orbital along the axis of Vzz holds 1.15 electrons, and the two across it 0.83 each on average. These counts move charge from anions to cations, so they compare only between sites with like neighbours, and to about 0.03 electron. In our tests such counts followed large changes of a gradient, but not always those of about 10%."]}, "run_times": {"this_property": ["r²SCAN single point with electric field gradients (18 atoms, 150 k-points): 14 s on 16 vCPUs (AMD EPYC).", "r²SCAN single point (18 atoms, 150 k-points): 18 s on 16 vCPUs (AMD EPYC).", "Together these used 8.5 vCPU-minutes."]}}